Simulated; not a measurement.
{"step": "Ru(cymene)(chd)* → Ru(cyclo[CH2CHCHCHCHCH])(cymene)* + H*", "abbreviations": {"cymene": "p-cymene, C10H14", "chd": "1,3-cyclohexadiene, C6H8"}, "face": "Ru(10-15)", "about": "Part of a network of reactions for the thermal atomic layer deposition of Ru on itself. The slab was cut from the crystal at rev-vdW-DF2's lattice (a = 2.711, c = 4.276 Å), and is 7.2 Å thick, with its lowest 50% of atoms held. It has narrow (0001) terraces, between steps of both close-packed sorts. In rev-vdW-DF2's tests of this slab with Cl, CO and an adatom, a finer k-mesh than the energies' moved an energy of adsorption by up to 0.01 eV (0.6%), a wider cell (where the site was the same) by 0.01 eV (0.6%), and more held layers by 0.13 eV (7.0%), where the percentages are of those energies' mean size.", "method": "Plane-wave PAW DFT in our DFT code. rev-vdW-DF2 made the structures and vibrations, from starts that learned potentials proposed, and r²SCAN+rVV10, optB88-vdW and RPBE are single points on those structures. optB88-vdW is close kin to rev-vdW-DF2, so their agreement shows little, and RPBE has no dispersion, so it binds large fragments too weakly. A star marks what is adsorbed. Each fragment is alone in its cell on a clean face, where a film that grows is crowded and rough. Energies are electronic, with no zero-point energy unless they say so. The slab is Ru100, with its lowest 50 atoms held, in a cell of 1.69 nm² by 25 Å, with a dipole correction. Its k-mesh is 2×2 shifted for structures and 2×2 shifted for energies, which are extrapolated from a Gaussian smearing of 0.2 eV. Each energy had a search for lower electronic states. rev-vdW-DF2's also tested for a magnet, and the other methods have spin only where it found one. Wavenumbers are with the slab held still, so by the reduced mass the stretch of a bond to one of its atoms is too low, by up to about half where that atom is much the lighter. Reactants and products are each at their lowest found, and apart, from runs that aren't among those timed here. For a metal complex that any cycle doses, a whole silane, H2, O2, O3 and N2O, that is only among the forms in which it lands from the gas. Free molecules and solids were relaxed in rev-vdW-DF2 too, in cells and meshes of their own, and each method has one cutoff for them and the slab. Atoms count as bonded within 1.22 times the sum of their covalent radii plus 0.1 Å, and hollows of different stacking aren't told apart.", "search": "The learned potential PET-MAD began 36 scans and 80 guesses with the bonds half made, and refined the lowest, which it also tried at 24 other places. Another learned potential climbed from 32 copies of the lowest tops. DFT tried 2 of the lowest paths, and a lower one may exist. Moves between sites and conformers are taken to be faster than the step. One calculator jumped between all these structures, which is the likely cause of any warning on its trajectory's energy.", "known_errors": ["Against 15 barriers of small molecules on Ru, Rh, Ir and NiAl, derived from measurements (three are those of functionals that match molecular beams, one of them RPBE), the mean absolute error was 0.41 eV (46% of the mean size) in rev-vdW-DF2, 0.50 (55%) in r²SCAN+rVV10, 0.35 (39%) in optB88-vdW and 0.16 (18%) in RPBE. On average rev-vdW-DF2 put the 7 from the gas 0.56 eV (77%) too low, the 5 splittings on the surface 0.29 eV (31%) too low and the 3 recombinations 0.28 eV (22%) too high. In rev-vdW-DF2, 29 differences between them of over 0.2 eV (0.87 on average) were 58% off, and 86% had the right sign. So rev-vdW-DF2 missed our pass mark (0.2 eV and 25%, with differences under 50% off and 85% right in sign). RPBE met it. Trends between faces are barely tested. No measured case had a halogen, a precursor or a large ligand, or was on Mo or a silicide.", "In all 26 whole reactions that were checked against tabulated enthalpies (of metal halides, carbonyls and RuO₄), all four methods put the way from the gaseous precursor to the film too far uphill, by a mean 1.6 to 1.9 eV a molecule (47% to 57% of the mean size). Their spread doesn't show this error, and how it's shared among the steps is unknown.", "A random 162 steps were searched again on PET-MAD alone, about three times as hard and from another seed. In rev-vdW-DF2 its top was over 0.1 eV lower (about 14% of a typical barrier) in 24, and that much higher in 11. Only 10 of the lower ones were converged saddles that lead to the products, and those were at most 0.5 eV lower.", "As a test of the program alone, VASP made r²SCAN+rVV10 single points on the same structures for 1099 steps of smaller fragments without spin. Its barriers differed from our DFT code's by a mean 0.004 eV (0.6% of their mean size), and by at most 0.03."], "outcome": "The top is a saddle that was converged on DFT's forces, with a negative curvature along its mode. DFT relaxations from its two sides gave the structures before and after it. Those could stop at 0.05 eV/Å, so either may be a shelf and no true minimum.", "top_above_the_reactants_eV": {"rev-vdW-DF2": 0.08, "r²SCAN+rVV10": 0.05, "optB88-vdW": 0.15, "RPBE": 0.2, "range": "0.15 eV, 125% of their mean size (0.10 eV without RPBE)"}, "top_above_the_free_molecule_eV": {"rev-vdW-DF2": -5.59, "r²SCAN+rVV10": -6.35, "optB88-vdW": -5.35, "RPBE": -1.85, "range": "4.50 eV, 94% of their mean size (1.00 eV without RPBE)", "signs": "agree"}, "reaction_energy_eV": {"rev-vdW-DF2": -0.57, "r²SCAN+rVV10": -0.65, "optB88-vdW": -0.54, "RPBE": -0.55, "range": "0.11 eV, 19% of their mean size (0.11 eV without RPBE)", "signs": "agree"}, "rates": {"about": "By transition-state theory, at kT/h over the highest in free energy of the top and the two sides, with no tunnelling, diffusion or count of equivalent paths. Where two fragments meet, a constant is per site, and is to be multiplied by both coverages. The adsorbate's atoms vibrate harmonically on a rigid slab, with imaginary modes and those under 50 cm⁻¹ raised to that, which understates the entropy of what is loosely bound.", "°C": [200, 300, 400], "forward": {"rev-vdW-DF2_zero_point_change_to_the_top_eV": -0.14, "rev-vdW-DF2_prefactor_over_the_top_at_300_°C_per_s": "3.0e+12", "log10_rate_constant_per_s": {"rev-vdW-DF2": [13.0, 13.0, 13.0], "r²SCAN+rVV10": [13.0, 13.1, 13.1], "optB88-vdW": [12.3, 12.4, 12.4], "RPBE": [11.8, 11.9, 12.1], "range": [1.2, 1.2, 1.0], "range_without_RPBE": [0.7, 0.7, 0.7]}}, "backward": {"rev-vdW-DF2_zero_point_change_to_the_top_eV": -0.03, "rev-vdW-DF2_prefactor_over_the_top_at_300_°C_per_s": "3.7e+12", "log10_rate_constant_per_s": {"rev-vdW-DF2": [5.8, 7.1, 7.9], "r²SCAN+rVV10": [5.0, 6.5, 7.5], "optB88-vdW": [5.4, 6.7, 7.6], "RPBE": [4.8, 6.2, 7.1], "range": [1.0, 0.9, 0.8], "range_without_RPBE": [0.8, 0.6, 0.4]}}, "from_the_gas": {"about": "Of an ideal gas that is trapped at every collision, and then either leaves or takes this step, on 15 sites a nm².", "collisions_per_site_and_s_at_10_Pa": [4500.0, 4100.0, 3800.0], "log10_chance_per_collision": {"rev-vdW-DF2": [0.0, 0.0, 0.0], "r²SCAN+rVV10": [0.0, 0.0, 0.0], "optB88-vdW": [0.0, 0.0, 0.0], "RPBE": [0.0, 0.0, 0.0], "range": [0.0, 0.0, 0.0], "range_without_RPBE": [0.0, 0.0, 0.0]}}}, "in_rev-vdW-DF2": {"apart": {"Ru(cymene)(chd)*": "Ru to 5 Ru; C to 1 Ru (×8); C to 2 Ru", "Ru(cyclo[CH2CHCHCHCHCH])(cymene)*": "Ru to 5 Ru; C to 1 Ru (×10)", "H*": "H to 2 Ru"}, "along_the_path": {"before": {"eV_against_the_top_on_the_structures_mesh": -0.02, "parting_C32–H34_Å": 1.25, "bonded": "Ru to 5 Ru; C to 1 Ru (×10); H to 1 Ru"}, "top": {"eV_against_the_top_on_the_structures_mesh": 0.0, "parting_C32–H34_Å": 1.37, "bonded": "Ru to 5 Ru; C to 1 Ru (×10); H to 1 Ru"}, "after": {"eV_against_the_top_on_the_structures_mesh": -0.43, "parting_C32–H34_Å": 2.31, "bonded": "Ru to 5 Ru; C to 1 Ru (×8); C to 2 Ru (×2); H to 3 Ru"}}, "at_the_top": {"bonds_to_the_slab_Å": {"Ru1–Ru(s)": [2.51, 2.55, 2.6, 2.63, 2.64], "C6–Ru(s)": [2.25], "C7–Ru(s)": [2.22], "C9–Ru(s)": [2.29], "C11–Ru(s)": [2.22], "C22–Ru(s)": [2.32], "C26–Ru(s)": [2.23], "C28–Ru(s)": [2.17], "C30–Ru(s)": [2.19], "C32–Ru(s)": [2.27], "H34–Ru(s)": [1.76], "C38–Ru(s)": [2.2]}, "own_bonds_Å": {"C2–C6": 1.51, "C6–C7": 1.43, "C7–C9": 1.46, "C9–C11": 1.47, "C11–C12": 1.53, "C12–C14": 1.53, "C12–C18": 1.54, "C11–C22": 1.43, "Ru1–C24": 2.18, "C6–C24": 1.46, "C22–C24": 1.46, "C26–C28": 1.42, "C28–C30": 1.45, "C30–C32": 1.47, "C32–H34": 1.37, "C32–C35": 1.52, "Ru1–C38": 2.46, "C26–C38": 1.5, "C35–C38": 1.54, "Ru1–H39": 1.99}, "bader_charge_e": -0.76, "bader_charges_e": {"Ru1": 0.21, "C2": 0.03, "C6": -0.08, "C7": -0.12, "C9": -0.12, "C11": -0.09, "C12": 0.07, "C14": 0.01, "C18": 0.02, "C22": -0.12, "C24": -0.13, "C26": -0.11, "C28": -0.12, "C30": -0.12, "C32": -0.09, "C35": 0.05, "C38": -0.18}, "work_function_eV": {"clean": 4.87, "with_it": 3.73}, "d_band_centre_of_the_bonded_atoms_when_clean_eV": -1.44, "largest_move_of_a_slab_atom_Å": 0.21, "wavenumbers_cm-1": "475i 45 68 74 100 109 112 120 135 145 161 174 190 201 206 213 243 247 310 321 327 334 341 344 384 391 395 435 462 483 502 517 521 539 555 579 625 641 653 704 724 758 793 796 804 826 829 833 852 859 899 902 919 925 934 946 981 992 1000 1012 1030 1065 1074 1084 1087 1091 1118 1134 1152 1156 1171 1224 1235 1255 1260 1270 1286 1289 1316 1328 1330 1350 1353 1360 1360 1384 1396 1401 1408 1419 1420 1430 1439 1440 1448 1634 2522 2676 2685 2826 2858 2917 2932 2935 2947 2974 2976 2983 2993 2999 3014 3015 3022 3034 3046 3058 3076", "structure_Å": "Ru1 0.00 0.00 0.59; C2 2.67 -1.60 2.71; H3 3.57 -2.09 2.28; H4 1.81 -2.26 2.54; H5 2.84 -1.53 3.80; C6 2.44 -0.23 2.12; C7 3.57 0.54 1.69; H8 4.57 0.11 1.81; C9 3.50 1.98 1.44; H10 4.44 2.53 1.58; C11 2.26 2.67 1.82; C12 2.39 4.13 2.24; H13 2.84 4.69 1.38; C14 1.06 4.81 2.59; H15 1.15 5.90 2.57; H16 0.71 4.50 3.59; H17 0.22 4.52 1.91; C18 3.36 4.30 3.42; H19 3.41 5.36 3.72; H20 3.03 3.71 4.28; H21 4.38 3.98 3.15; C22 1.12 1.89 2.20; H23 0.27 2.40 2.65; C24 1.17 0.44 2.38; H25 0.56 0.03 3.20; C26 -3.49 -0.38 1.89; H27 -3.68 0.65 2.23; C28 -4.46 -1.39 2.15; H29 -5.42 -1.13 2.62; C30 -4.08 -2.79 2.07; H31 -4.85 -3.52 2.34; C32 -2.67 -3.17 2.27; H33 -2.54 -4.01 2.97; H34 -2.11 -3.91 1.26; C35 -1.70 -2.02 2.48; H36 -1.73 -1.74 3.55; H37 -0.68 -2.35 2.25; C38 -2.09 -0.80 1.62; H39 -1.45 0.09 1.95; Ru(s) -0.80 1.22 -1.50; Ru(s) 0.55 -1.26 -1.51; Ru(s) -2.06 -1.08 -0.56; Ru(s) 1.20 2.25 -0.09; Ru(s) 2.52 -0.19 -0.13; Ru(s) 3.75 2.08 -0.84; Ru(s) -4.66 -0.86 0.06; Ru(s) -3.33 -3.39 0.10"}}, "notes": ["Whatever has over nine atoms other than H is in a wider cell than the rest. Each energy is taken against its own cell's clean slab."], "doubts": ["Some of these results are doubtful; see the notes after them."], "notes_on_the_results": {"doubts": ["Ru(cymene)(chd)* has a ring that lies on the slab, and holds its Ru by only one carbon, so it's well on the way to splitting.", "Ru(cyclo[CH2CHCHCHCHCH])(cymene)* has a ring that lies on the slab, and holds its Ru by only one carbon, so it's well on the way to splitting."]}, "run_times": ["a search for a fragment's poses with the learned potential PET-MAD (139 atoms): 2,611 s on 16 vCPUs (AMD EPYC).", "a search for a step's saddles with the learned potential PET-MAD (139 atoms): 3,356 s on 16 vCPUs (AMD EPYC).", "rev-vdW-DF2 search for a saddle and its ends in our DFT code, with the learned potential PET-MAD choosing the steps, 2 runs (139 atoms): 1,101 to 1,339 s each on 16 vCPUs (AMD EPYC, Intel Xeon).", "rev-vdW-DF2 relaxation of a slab in our DFT code (100 atoms): 60 s on 16 vCPUs (AMD EPYC).", "rev-vdW-DF2 single point on a slab in our DFT code, with a search for lower electronic states, 3 runs (100 to 139 atoms): 44 to 3,652 s each on 16 vCPUs (AMD EPYC, Intel Xeon).", "r²SCAN+rVV10 single point on a slab in our DFT code, with a search for lower electronic states, 2 runs (100 to 139 atoms): 226 to 312 s each on 16 vCPUs (AMD EPYC).", "optB88-vdW single point on a slab in our DFT code, with a search for lower electronic states, 2 runs (100 to 139 atoms): 54 to 114 s each on 16 vCPUs (AMD EPYC, Intel Xeon).", "RPBE single point on a slab in our DFT code, with a search for lower electronic states, 2 runs (100 to 139 atoms): 59 to 64 s each on 16 vCPUs (AMD EPYC, Intel Xeon).", "searches for saddles and their ends with a learned potential, and not DFT (139 atoms): 13 s on one shared H100.", "rev-vdW-DF2 force constants of an adsorbate by finite differences in our DFT code, 7 runs (139 atoms): 1,092 to 4,503 s each on 16 vCPUs (AMD EPYC, Intel Xeon)."]}